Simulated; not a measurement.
{"formula": "MnI2", "space_group": "P-3m1", "property": "a magnetic insulator's quasiparticle gap, and each spin's band edges", "method": {"name": "spin-polarised G₀W₀, starting from the crystal as relaxed in r²SCAN+U+rVV10 (U = 1.7 eV on Mn)", "program": "VASP 6.6.1; our DFT code", "settings": {"start": "r²SCAN"}, "as_run": ["G₀W₀ from r²SCAN, by VASP, on its structure and magnetic order from r²SCAN+U+rVV10, with the screening's full dependence on frequency and without spin–orbit coupling or phonons. The d orbitals of Mn are filled as in the ground state, but neither r²SCAN nor G₀W₀ has a U.", "The shifts are those of like states in self-consistent r²SCAN+U, at the edges' k-points and others near them in energy. That run has a U of 4 eV, starts from the collinear filling of the d orbitals, and tries no other."], "by_quantity": ["band gap, least direct gap: G₀W₀ from r²SCAN", "band gap: G₀W₀ from r²SCAN with spin–orbit coupling"], "spin_orbit_shift_from": {"band gap": "r²SCAN+U"}, "in_general": "One step of many-body perturbation theory corrects each spin's band edges, in the ground state's magnetic order. Multiplets and phonons are left out, as is spin–orbit coupling unless named. Against 15 magnets' measured, mostly optical gaps, G₀W₀ from r²SCAN missed by 0.35 eV on average. From HSE06 it was near for Mn²⁺, and otherwise 0.8–1.8 eV too wide. In one more, nearly gapless in r²SCAN, both were far too narrow. VASP calculates every self-energy. Our own scripts extrapolate its results in mesh and basis, carry the basis's effect from state to state by a fit, interpolate between k-points, and add spin–orbit shifts from r²SCAN+U, or else PBEsol+U.", "caveats": ["In tests on several magnets, a second GW code with other pseudopotentials gave gaps up to 0.6 eV wider or narrower, which the stated numerical error doesn't cover."]}, "caution": "Some of these results are doubtful; see the notes after them.", "structure": {"cell": {"a": 4.144, "c": 6.843}, "sites": [["Mn", "1a", 0, 0, 0], ["I", "2d", "1/3", "2/3", 0.2438]], "relaxed_in": "r²SCAN+U+rVV10 (U = 1.7 eV on Mn)", "starting_structure": "a calculated one from the Materials Project"}, "values": {"band_gap_by_G₀W₀_from_r²SCAN_in_eV": 4.05, "least_direct_gap_within_one_spin_by_G₀W₀_from_r²SCAN_in_eV": 4.31, "splitting_of_the_conduction_edge_between_the_spins_by_G₀W₀_from_r²SCAN_in_eV": 0, "splitting_of_the_valence_edge_between_the_spins_by_G₀W₀_from_r²SCAN_in_eV": 0, "edges_in_opposite_spins_by_G₀W₀_from_r²SCAN": false, "band_gap_of_the_r²SCAN_run_from_which_G₀W₀_starts_in_eV": 2.1, "margin_from_the_conduction_edge_up_to_the_lowest_empty_d_level_by_G₀W₀_from_r²SCAN_in_eV": 0, "band_gap_by_G₀W₀_from_r²SCAN_with_spin–orbit_coupling_in_eV": 3.73, "splitting_of_the_conduction_edge_between_the_spins_by_G₀W₀_from_r²SCAN_with_spin–orbit_coupling_in_eV": 0, "margin_from_the_conduction_edge_up_to_the_lowest_empty_d_level_by_G₀W₀_from_r²SCAN_with_spin–orbit_coupling_in_eV": 0}, "notes_on_the_results": {"notes": ["G₀W₀ from r²SCAN, by VASP, on its structure and magnetic order from r²SCAN+U+rVV10, with the screening's full dependence on frequency and without spin–orbit coupling or phonons. The d orbitals of Mn are filled as in the ground state, but neither r²SCAN nor G₀W₀ has a U.", "Band gap by G₀W₀: 4.05 eV, indirect. The least direct gap is 4.31 eV. That is in the zone of the magnetic cell, which is twice as large as the crystal's primitive cell and folds its bands.", "By their charge within the atoms' spheres, the states at the top are 36% I p and 24% Mn d, and those at the bottom 61% Mn d. In these runs r²SCAN's own gap is 2.10 eV. The electrons' permittivity ε∞, in the RPA on r²SCAN's orbitals, is 4.7 on the finest mesh, and 5.4 on the one before. The quasiparticles' weights Z are 0.77 at the top and 0.73 at the bottom.", "Convergence: meshes of 8 and 18 k-points, with the screening and the empty bands cut off at 100 eV, put the two edge states 4.28 eV apart. Extrapolating the mesh changes that by +0.03 eV, and extrapolating the basis by −0.26 eV. These steps are numerical, and only their sum is G₀W₀'s gap. The basis's effect was found on a coarse mesh, in the chemical cell with parallel spins, with cutoffs of up to 400 eV, and carried to these states by a fit on their orbitals. The gap's numerical error is about ±0.18 eV, mostly from the basis.", "With spin–orbit coupling and the spins along c, the gap is 3.73 eV. The shifts are those of like states in self-consistent r²SCAN+U, at the edges' k-points and others near them in energy. That run has a U of 4 eV, starts from the collinear filling of the d orbitals, and tries no other."], "on_the_method": {"caveats": ["Its least direct gap is in the zone of its magnetic cell, which is larger than the crystal's primitive cell and folds its bands, so an indirect gap can appear direct.", "The gap's numerical error is about ±0.18 eV, mostly from the basis."], "uncertainty_of_the_calculation": {"band gap": "0.18 eV"}}}, "run_times": {"this_calculation": ["Our DFT code, r²SCAN+U+rVV10 single point with band energies (6 atoms, 225 k-points, bands at 4 k-points, spin-polarised): 7 s on 4 vCPUs (AMD EPYC)."]}}